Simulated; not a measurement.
{"formula": "CuAl", "space_group": "Pmma", "property": "Raman spectrum", "method": {"name": "harmonic modes at Γ, from force constants by perturbation theory in r²SCAN", "program": "The DFT code, with our own scripts for the modes and their symmetries", "known_error": "In our tests on 8 metals, half of 23 measured Raman lines were met within 2.1%, but three were 13 to 15% off."}, "notes": ["The lines' areas aren't calculated.", "The k-points can move a metal's low modes far: in our tests a denser mesh raised one by half in one metal, and made a large imaginary one real in another."], "caution": "Some of these results are doubtful; see the notes after them.", "structure": {"cell": {"a": 4.291, "b": 2.718, "c": 4.456}, "sites": [["Cu", "2e", 0.25, 0, 0.1839], ["Al", "2f", 0.25, 0.5, 0.6958]], "relaxed_in": "r²SCAN", "starting_structure": "a calculated one from the Alexandria database"}, "values": {"lines_allowed_by_symmetry": 6, "strongest_line_cm-1": null, "strongest_line_percent_of_area": null, "strongest_line_efficiency_1e-9_per_cm_per_sr": null, "total_efficiency_1e-9_per_cm_per_sr": null, "lines": [{"frequency_cm-1": 112, "symmetry": "B2g", "kinetic_energy_and_motion": "Cu 84%, Al 16%"}, {"frequency_cm-1": 129, "symmetry": "Ag", "kinetic_energy_and_motion": "Cu 87%"}, {"frequency_cm-1": 137, "symmetry": "B3g", "kinetic_energy_and_motion": "Cu 100%"}, {"frequency_cm-1": 205, "symmetry": "B3g", "kinetic_energy_and_motion": "Al 100%"}, {"frequency_cm-1": 318, "symmetry": "Ag", "kinetic_energy_and_motion": "Al 87%"}, {"frequency_cm-1": 328, "symmetry": "B2g", "kinetic_energy_and_motion": "Al 84%, Cu 16%"}], "optical_modes_by_where_symmetry_allows_them": {"Raman": "2Ag + 2B2g + 2B3g", "infrared": "B1u + B2u + B3u"}}, "ground_state": {"method": "r²SCAN", "program": "dft", "energy_above_hull_meV_per_atom": 36, "magnetic_order": "none"}, "notes_on_the_results": {"notes": ["In r²SCAN the crystal has no gap, so any laser would be in resonance.", "A separate calculation of its harmonic spectrum, by frozen waves, found no imaginary mode at its own wavevectors.", "The remaining notes are on the crystal's structure and ground state.", "The crystal lies 36 meV per atom above another structure of this formula, a measured one (COD 9017528) in space group C2/m."]}, "run_times": {"this_property": ["r²SCAN DFPT Γ-point phonons with their ground state (4 atoms, 3,740 k-points): 4.9 min on 16 vCPUs (Intel Xeon)."]}}